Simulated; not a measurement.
{"formula": "SrCo3(PO4)3", "space_group": "Imma", "property": "relaxed structure and formation energy", "method": {"name": "r²SCAN+U (U = 2.3 eV on Co)", "program": "dft", "known_error": "On oxides and halides with a U in our tests, it missed measured formation enthalpies by 0.03 eV per atom and volumes by 1% on average. Its competing phases and elements may have used any of our builds. Put on one zero, their energies agreed within 0.13 meV per atom in nine of ten, but about one magnetic run in fifty ended in another state."}, "notes": ["A learned potential took the relaxation's first steps, and DFT finished it. No distortion of lower symmetry was looked for, except any that an order of spins or orbitals brings, so the crystal may be unstable against one.", "The hull is built from a list of measured and predicted phases of these elements, in the same method. Most of those were relaxed by a learned potential and then loosely by DFT, which in a few left the potential's cell as it was.", "The energies of the metals with a U, and of O₂, F₂ and Cl₂, each have a shift that is fitted to measured formation enthalpies.", "A label such as Co1 counts that element's sites, in the structure's order.", "The formation energy is relative to fcc Sr (ferromagnetic in r²SCAN, unlike the real metal; the moments lower that metal by about 8 meV per Sr atom), Co's fitted energy, black P (measured enthalpies usually start from red P or else from white P, which lies higher) and O₂'s fitted energy.", "Our list of phases has no other structure of this formula, so none was compared.", "Its gap is called direct or indirect in the zone of the magnetic cell, which is twice as large as the crystal's primitive cell and folds its bands.", "In our tests on oxides, the gap in r²SCAN with a U missed measured ones by 0.5 eV on average, and was about as often too wide as too narrow.", "r²SCAN+U can choose the wrong magnetic order, or give one to a crystal that really has none."], "caution": "Some of these results are doubtful; see the notes after them.", "structure": {"cell": {"a": 10.361, "b": 13.278, "c": 6.549}, "sites": [["Sr", "4e", 0, 0.25, 0.4054], ["Co", "4a", 0, 0, 0], ["Co", "8g", 0.25, 0.6328, 0.25], ["P", "4e", 0, 0.25, 0.914], ["P", "8g", 0.25, 0.072, 0.25], ["O", "8h", 0, 0.1564, 0.0501], ["O", "8i", 0.1177, 0.25, 0.7676], ["O", "16j", 0.1385, 0.0052, 0.798], ["O", "16j", 0.209, 0.1354, 0.4322]], "relaxed_in": "r²SCAN+U (U = 2.3 eV on Co)", "before_relaxation": {"source": "a guess, made by putting other elements into another crystal's structure, and relaxing or resizing it with learned potentials", "space_group": "Imma", "cell": {"a": 10.243, "b": 13.278, "c": 6.451}, "sites": [["Sr", "4e", 0, 0.25, 0.4071], ["Co", "4a", 0, 0, 0], ["Co", "8g", 0.25, 0.6329, 0.25], ["P", "4e", 0, 0.25, 0.9199], ["P", "8g", 0.25, 0.0711, 0.25], ["O", "8h", 0, 0.1569, 0.0565], ["O", "8i", 0.119, 0.25, 0.7701], ["O", "16j", 0.1372, 0.0057, 0.7986], ["O", "16j", 0.2091, 0.1352, 0.4346]]}}, "values": {"formation_energy_eV_per_atom": -2.317, "energy_above_hull_meV_per_atom": 0, "band_gap_eV": 0.54, "gap_is_direct": true, "least_direct_gap_eV": 0.54, "density_g_per_cm3": 4.05, "volume_Å3_per_atom": 11.86, "magnetic_order": "antiferromagnetic", "kind_of_order_is_decided_in_this_method": false, "net_moment_μB_per_formula_unit": 0.0, "dimensions_of_bonding": 3, "is_polar": false, "nearest_neighbours_Å": {"P–O": 1.52, "Co–O": 1.95, "Sr–O": 2.64}, "neighbours": {"Sr": "8 O (2 at 2.64, 4 at 2.65 and 2 at 2.67 Å)", "Co1": "6 O (4 at 1.95 and 2 at 2.10 Å) [CoO₆ octahedron, angles 85 to 95°]", "Co2": "6 O (4 at 2.08 and 2 at 2.12 Å) [CoO₆ octahedron, angles 70 to 104°]", "P1 and P2": "4 O at 1.52 to 1.58 Å", "O1 and O4": "1 P at 1.52 to 1.53 Å, 1 Co at 2.10 to 2.12 Å (P–O–Co 135°) and 1 Sr at 2.64 to 2.65 Å", "O2": "1 P at 1.55 Å, 2 Co at 2.08 Å and 1 Sr at 2.67 Å", "O3": "1 P at 1.58 Å and 2 Co at 1.95 and 2.08 Å"}, "shortest_distances_of_other_pairs_Å": {"Co–Co": 3.11, "Sr–Co": 3.77}, "lowest_mixture_of_other_formulas": [{"formula": "SrCo3(P2O7)2", "space_group": "P2_1/c", "share_of_atoms": 0.579, "formation_energy_eV_per_atom": -2.396, "structure_is_from": "the Materials Project"}, {"formula": "SrCoP2O7", "space_group": "P2_1/c", "share_of_atoms": 0.289, "formation_energy_eV_per_atom": -2.644, "structure_is_from": "the Materials Project"}, {"formula": "Co3O4", "space_group": "Fd-3m", "share_of_atoms": 0.123, "formation_energy_eV_per_atom": -1.309, "structure_is_from": "the Materials Project"}, {"formula": "O2", "share_of_atoms": 0.009}], "energy_above_that_mixture_meV_per_atom": -4}, "notes_on_the_results": {"notes": ["Through its 8 O, Sr shares edges with 4 Co and 2 P, and corners with 2 Co and 4 P. Through its 6 O, Co1 shares corners with 2 Sr, 4 Co (Co–O–Co 123°) and 6 P. Through its 6 O, Co2 shares edges with 2 Sr, 1 Co and 1 P, and corners with 2 Co (Co–O–Co 123°) and 4 P. Through its 4 O, P1 shares edges with 2 Sr, and corners with 6 Co. Through its 4 O, P2 shares an edge with 1 Co, and corners with 2 Sr and 4 Co.", "The relaxed crystal is itself among the listed phases, one built by analogy with a form of SrFe₃P₃O₁₂.", "Occupations of the d shells' natural orbitals, out of 1 for each spin, with U = 2.3 eV on Co: Co1, majority 1.00 × 3, 0.99 × 2 and minority 1.00, 0.36, 0.24, 0.14, 0.13; Co2, majority 1.00 × 3, 0.99, 0.98 and minority 1.00, 0.99, 0.11, 0.10, 0.03.", "The electrons with a U may settle in several states, and this is the lowest that a search found in this cell."]}, "run_times": {"relaxation_and_ground_state": ["The learned potential PET-OMat, first guess at the structure, which DFT may not use (38 atoms): 17 s on 4 vCPUs (AMD EPYC).", "r²SCAN+U single point, 29 runs (spin-polarised): from 14 s (38 atoms, 48 k-points, light settings) to 3.1 min (76 atoms, 54 k-points, light settings) on 16 vCPUs, summing to 16 min.", "r²SCAN+U single point (38 atoms, 45 k-points, light settings): 20 s on 4 vCPUs (AMD EPYC).", "r²SCAN+U search for the lowest filling of the orbitals, 2 runs (spin-polarised, light settings): 2.9 min (76 atoms, 4 k-points) and 17 min (38 atoms, 16 k-points) on 4 vCPUs.", "r²SCAN+U relaxation, 4 runs (spin-polarised): from 32 s (38 atoms, 45 k-points, 6 steps) to 68 s (76 atoms, 24 k-points, 6 steps) on 16 vCPUs (AMD EPYC), summing to 3.3 min.", "r²SCAN+U single point with band energies, 2 runs (76 atoms, 48 k-points, spin-polarised): 69 s (bands at 9 k-points) and 2.3 min (bands at 52 k-points) on 16 vCPUs (AMD EPYC).", "Together these used 7.4 vCPU-hours."]}}